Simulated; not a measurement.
{"title": "On fluorinated α-Al₂O₃(0001), with 15.3 F per nm², one Al atom takes 2 NMe₂ in exchange for the surface's halide", "sort": "ligand exchange", "process": "A model of a step in thermal atomic layer etching. Materials and reagents are varied systematically, so this pair needn't be a known or workable etch.", "surface": "fluorinated α-Al₂O₃(0001), with 15.3 F per nm². The reacting atom is one of the top Al atoms, chosen for its bonds to F. It starts with 3 O and 3 F as neighbours, of which no F is terminal.", "notation": "Each energy is that of its equation's right side less the left, so it's negative where energy is released. What isn't in square brackets is a gas. NMe₂ is dimethylamide.", "series": [{"series": "On fluorides and fluorinated surfaces, a metal atom takes 2 NMe₂ in exchange for the surface's halide", "what_changes": "the surface", "here": "fluorinated α-Al₂O₃(0001), with 15.3 F per nm²"}, {"series": "On surfaces of Al₂O₃ that end in a halide, a metal atom takes 2 NMe₂ in exchange for the surface's halide", "what_changes": "the face or the site", "here": "fluorinated α-Al₂O₃(0001), with 15.3 F per nm²"}, {"series": "On fluorinated α-Al₂O₃(0001), with 15.3 F per nm², one Al atom takes 2 of an anionic ligand in exchange for the surface's halide", "what_changes": "the ligand", "here": "NMe₂"}, {"series": "On fluorinated α-Al₂O₃(0001), with 15.3 F per nm², one Al atom takes one NMe₂ after another", "what_changes": "their number", "here": 2}], "method": {"slab": "The slab was cut from the bulk crystal, with 4 Al–O₃–Al layers, of which the lowest is held. Each outer Al and its three O were replaced by three F. Its back has the same ending, which is held too. For this record DFT relaxed all but the 28 held atoms of the slab's 126 (Al₄₂O₄₂F₄₂), in a periodic cell of 12.58 by 12.58 Å at 120° (1.37 nm²) that is 25 Å high.", "dft": "Plane-wave PAW DFT in our DFT code, with a cutoff of 570 eV (around which the plane waves fade out), the Γ point alone, Gaussian smearing of 0.02 eV and a dipole correction. Each gas is one molecule in a box, at the same cutoff. Structures were converged on r²SCAN+rVV10's own forces, to 0.03 eV/Å unless a doubt says otherwise, by our optimiser, in which a learned potential only chooses the next point. Each energy is then a single point with a search for lower electronic states, magnetic ones included. The values in HSE06-D3(BJ), rev-vdW-DF2, RPBE and ωB97M-V are such single points on r²SCAN+rVV10's structures, and not those methods' own minima or saddles. RPBE has no dispersion term, so can put a state that dispersion binds, as it does a large adsorbed molecule, far too high.", "search": "Each changed surface was searched with the potential PET-MAD-S 1.6, learned from r²SCAN without spin, with D3(BJ) added, in 144 to 480 relaxations from random starts, short hot dynamics, ligands placed anew and hops of anions. Only forms in which every ligand is whole and bonded to the reacting atom, and no other metal atom has moved by over 1.6 Å, were counted. Those counts include a deeper search, from new starts and with more moves of anions, for the surface with 2 NMe₂ on its Al atom and 2 F fewer and the surface without its Al atom and 3 F. The vacancy was also searched without the limit on moves, which gained 0.1 eV at most. Molecules' shapes and spins were searched with the learned potential OrbMol-v2. DFT relaxed the lowest one or few of each, and its own lowest is given. A lower form may exist."}, "known_errors": ["This sort missed our check against the temperatures at which chlorosilanes and TiCl₄ begin to etch fluoride powders, which tests only an order. Over 17 cases, the energy of an atom's whole removal from one flat face in r²SCAN+rVV10 put 28 of 38 like pairs (74%) in the measured order, where the mark was 75% and chance gives 50%. Those cases rest on seven slabs, and no other ligand or sort of surface was tested.", "A search with twice the effort and another seed led DFT to a form of one of the changed surfaces over 0.1 eV lower in 11 of 46 repeated cases (by up to 1.33 eV). Those repeats were made without any deeper search. On halides, slabs with 1.5 to 2.1 times the atoms changed 12 cases' energies by 0.076 eV on average (2.1% of their mean size), and by at most 0.22. VASP, on the same structures and where it found the same total moments, changed 26 cases' energies by 0.035 eV on average (1.3% of their mean size), and by at most 0.18. A finer k-mesh changed 24 cases' energies by 0.007 eV on average (0.2% of their mean size), and by at most 0.08.", "With two or more ligands on the atom, one search alone can miss a far lower form. ", "Molecules and crystals passed our check of the changes between like cases, against measured or tabulated enthalpies, which include the vibrations that these energies lack. r²SCAN+rVV10's mean errors, with their shares of the enthalpies' mean size, were 0.17 eV (5%) for 19 sublimations of halides, 0.10 eV (9%) for 13 gaseous dimers and adducts, 0.31 eV (33%) for 9 gas reactions that each exchange two to four F for Cl (half of it from InF₃ alone) and 0.33 eV (35%) for 4 reactions that form gaseous acetylacetonates. In the first two groups its values mostly lie above the enthalpies. On r²SCAN+rVV10's structures the four shares were 4, 8, 50 and 52% in HSE06-D3(BJ); 11, 10, 39 and 46% in rev-vdW-DF2; 43, 42, 41 and 53% in RPBE; 4, 5, 35 and 24% in ωB97M-V.", "Energies are electronic ones, extrapolated to no smearing, with no zero-point, thermal or entropy terms and no spin–orbit coupling. They hold for this slab and coverage, and the slab's size wasn't varied for this case.", "These are differences between minima. No barrier was calculated, nor any decomposition of the ligands, and each gas is the one written molecule, though some would condense or form larger ones."], "doubts": ["Its metal atoms are sixfold, under a closed layer of bridging F, so it's probably far less reactive than a rough fluorinated surface."], "values": [{"quantity": "energy to take up the last ligand from its acid", "definition": "[the surface with 1 NMe₂ on its Al atom and 1 F fewer] + HNMe₂ → [the surface with 2 NMe₂ on its Al atom and 2 F fewer] + HF", "eV": {"r²SCAN+rVV10": 2.7, "HSE06-D3(BJ)": 2.62, "rev-vdW-DF2": 2.27, "RPBE": 1.95, "ωB97M-V": 2.55}, "agreement": "The 4 methods with dispersion agree on the sign, and span 0.43 eV, or 16% of r²SCAN+rVV10's value. RPBE, without dispersion, has the same sign as r²SCAN+rVV10."}, {"quantity": "energy for the atom to leave with its ligands", "definition": "[the surface with 2 NMe₂ on its Al atom and 2 F fewer] → [the surface without its Al atom and 3 F] + AlF(NMe₂)₂", "eV": {"r²SCAN+rVV10": 2.17, "HSE06-D3(BJ)": 2.04, "rev-vdW-DF2": 1.67, "RPBE": -0.18, "ωB97M-V": 2.2}, "agreement": "The 4 methods with dispersion agree on the sign, and span 0.53 eV, or 24% of r²SCAN+rVV10's value. RPBE, without dispersion, has the opposite sign to r²SCAN+rVV10."}, {"quantity": "energy for the atom to leave as its plain halide", "definition": "[the starting surface] → [the surface without its Al atom and 3 F] + AlF₃", "eV": {"r²SCAN+rVV10": 4.86, "HSE06-D3(BJ)": 4.6, "rev-vdW-DF2": 4.01, "RPBE": 2.45, "ωB97M-V": 4.67}, "agreement": "The 4 methods with dispersion agree on the sign, and span 0.85 eV, or 17% of r²SCAN+rVV10's value. RPBE, without dispersion, has the same sign as r²SCAN+rVV10."}, {"quantity": "energy of the whole removal from this site", "definition": "[the starting surface] + 2 HNMe₂ → [the surface without its Al atom and 3 F] + AlF(NMe₂)₂ + 2 HF", "eV": {"r²SCAN+rVV10": 6.87, "HSE06-D3(BJ)": 6.48, "rev-vdW-DF2": 5.92, "RPBE": 4.55, "ωB97M-V": 6.62}, "agreement": "The 4 methods with dispersion agree on the sign, and span 0.95 eV, or 14% of r²SCAN+rVV10's value. RPBE, without dispersion, has the same sign as r²SCAN+rVV10."}, {"quantity": "dimerisation energy of the product", "definition": "2 AlF(NMe₂)₂ → (AlF(NMe₂)₂)₂", "eV": {"r²SCAN+rVV10": -2.74, "HSE06-D3(BJ)": -2.65, "rev-vdW-DF2": -2.45, "RPBE": -1.69, "ωB97M-V": -2.69}, "agreement": "The 4 methods with dispersion agree on the sign, and span 0.29 eV, or 11% of r²SCAN+rVV10's value. RPBE, without dispersion, has the same sign as r²SCAN+rVV10."}, {"quantity": "energy to take up the last ligand from another reagent", "definition": "[the surface with 1 NMe₂ on its Al atom and 1 F fewer] + Ga(NMe₂)₃ → [the surface with 2 NMe₂ on its Al atom and 2 F fewer] + GaF(NMe₂)₂", "eV": {"r²SCAN+rVV10": 1.96, "HSE06-D3(BJ)": 1.94, "rev-vdW-DF2": 1.58, "RPBE": 1.04, "ωB97M-V": 1.86}, "agreement": "The 4 methods with dispersion agree on the sign, and span 0.38 eV, or 19% of r²SCAN+rVV10's value. RPBE, without dispersion, has the same sign as r²SCAN+rVV10."}, {"quantity": "energy of the whole removal from this site by that reagent", "definition": "[the starting surface] + 2 Ga(NMe₂)₃ → [the surface without its Al atom and 3 F] + AlF(NMe₂)₂ + 2 GaF(NMe₂)₂", "eV": {"r²SCAN+rVV10": 5.4, "HSE06-D3(BJ)": 5.12, "rev-vdW-DF2": 4.53, "RPBE": 2.73, "ωB97M-V": 5.23}, "agreement": "The 4 methods with dispersion agree on the sign, and span 0.87 eV, or 16% of r²SCAN+rVV10's value. RPBE, without dispersion, has the same sign as r²SCAN+rVV10."}], "notes": ["In the search for the surface with 2 NMe₂ on its Al atom and 2 F fewer, the learned potential met a form 0.42 eV below its own lowest, in which a ligand was no longer bonded to the reacting atom, and which DFT didn't calculate. That form was passed over, so the state may be metastable.", "With 2 NMe₂, 1 of the surface's own O has changed site. That state's energy includes this, on which the methods can differ much.", "With 2 NMe₂, the Al atom has moved 2.7 Å from its site, and is already partly removed."], "states": {"about": "All of these are r²SCAN+rVV10's, unless a key names another method. An atom's number is its place in the cell, and a bonded neighbour is any atom within about 1.3 times the sum of the covalent radii. A slab's gap and edges are those of the whole thin slab at its k-points, surface states and underside included, so they aren't the material's own. Where a molecule has no bound empty level, its LUMO is a state of its box. The dipole is the whole cell's, and is positive where its positive end is on top. Numbers differ from state to state. Positions are those of the reacting atom, its ligands and their bonded neighbours, or of the atoms around a vacancy, with the vacuum along +z.", "each": [{"state": "the starting surface", "formula": "Al₄₂O₄₂F₄₂", "bonded_neighbours_Å": {"Al104": "F113 1.76, F116 1.76, F120 1.76, O79 1.92, O74 1.92, O73 1.92"}, "bonds_that_tie_it_to_the_surface_Å": {"Al104": [1.76, 1.76, 1.76, 1.92, 1.92, 1.92]}, "bader_charges_e": {"Al104": 2.62}, "gap_eV": {"r²SCAN+rVV10": 7.71, "HSE06-D3(BJ)": 8.7}, "band_edges_from_the_vacuum_eV": {"r²SCAN+rVV10": {"highest_filled": -9.32, "lowest_empty": -1.61}, "HSE06-D3(BJ)": {"highest_filled": -10.19, "lowest_empty": -1.5}}, "dipole_e_Å": -0.04, "positions_Å": "O73 1.11 0.96 10.24; O74 0.28 -1.44 10.24; O79 -1.39 0.48 10.24; Al104 0.00 0.00 11.48; F113 1.52 -0.31 12.31; F116 -1.03 -1.15 12.31; F120 -0.49 1.47 12.31"}, {"state": "the surface with 1 NMe₂ on its Al atom and 1 F fewer", "formula": "Al₄₂C₂H₆NO₄₂F₄₁", "bonded_neighbours_Å": {"Al104": "F119 1.77, F115 1.78, N126 1.90, O73 1.95, O74 1.95, O79 1.98"}, "bonds_that_tie_it_to_the_surface_Å": {"Al104": [1.77, 1.78, 1.95, 1.95, 1.98]}, "ligands'_bonds_to_metal_atoms_Å": ["NMe₂: N126–Al95 2.04, N126–Al104 1.90"], "rise_from_its_starting_place_Å": 0.11, "bader_charges_e": {"Al104": 2.59, "N126": -1.54, "sum over the ligands": -0.77}, "gap_eV": {"r²SCAN+rVV10": 5.74, "HSE06-D3(BJ)": 6.64}, "dipole_e_Å": 0.24}, {"state": "the surface with 2 NMe₂ on its Al atom and 2 F fewer", "formula": "Al₄₂C₄H₁₂N₂O₄₂F₄₀", "other_starts_relaxed_by_dft_lie_higher_by_eV": [0.41, 0.43, 0.43, 0.69, 0.72], "bonded_neighbours_Å": {"Al104": "O74 1.74, F107 1.76, N125 1.76, N134 1.90"}, "bonds_that_tie_it_to_the_surface_Å": {"Al104": [1.74, 1.76]}, "ligands'_bonds_to_metal_atoms_Å": ["NMe₂: N125–Al104 1.76", "NMe₂: N134–Al96 2.18, N134–Al104 1.90"], "rise_from_its_starting_place_Å": 1.87, "bader_charges_e": {"Al104": 2.55, "N125": -1.51, "N134": -1.48, "sum over the ligands": -1.59}, "gap_eV": {"r²SCAN+rVV10": 4.04, "HSE06-D3(BJ)": 4.86}, "band_edges_from_the_vacuum_eV": {"r²SCAN+rVV10": {"highest_filled": -5.11, "lowest_empty": -1.07}, "HSE06-D3(BJ)": {"highest_filled": -5.79, "lowest_empty": -0.94}}, "dipole_e_Å": 0.55, "positions_Å": "O74 0.48 -3.15 12.37; Al96 -0.92 -2.48 11.42; Al104 0.94 -1.78 13.35; F107 1.71 -0.58 12.32; N125 1.73 -1.90 14.92; C126 1.53 -3.03 15.80; C127 2.77 -1.01 15.40; H128 1.19 -2.71 16.80; H129 2.45 -3.61 15.93; H130 0.77 -3.71 15.40; H131 2.52 -0.60 16.39; H132 2.91 -0.17 14.72; H133 3.74 -1.52 15.49; N134 -0.79 -1.07 13.07; C135 -0.59 0.40 13.22; C136 -1.62 -1.47 14.24; H137 -1.49 0.89 13.56; H138 -0.22 0.83 12.29; H139 0.18 0.61 13.98; H140 -1.21 -1.02 15.15; H141 -1.62 -2.55 14.38; H142 -2.65 -1.13 14.13"}, {"state": "HNMe₂", "formula": "C₂H₇N", "bonded_neighbours_Å": {"H1": "N2 1.01"}, "bader_charges_e": {"H1": 0.34, "N2": -1.03}}, {"state": "HF", "formula": "HF", "bonded_neighbours_Å": {"H1": "F2 0.92"}, "bader_charges_e": {"H1": 0.72, "F2": -0.72}}, {"state": "the surface without its Al atom and 3 F", "formula": "Al₄₁O₄₂F₃₉", "bonded_neighbours_Å": {"O74": "Al96 1.75, Al70 1.79, Al62 1.88", "O79": "Al92 1.75, Al69 1.79, Al62 1.88", "O73": "Al95 1.75, Al67 1.79, Al62 1.88", "Al96": "O74 1.75, O78 1.82, O83 1.86, F112 1.85, F118 1.86", "Al92": "O79 1.75, O76 1.82, O82 1.86, F106 1.85, F116 1.86", "Al95": "O73 1.75, O81 1.82, O88 1.86, F115 1.85, F111 1.86", "F116": "Al103 1.78, Al92 1.86", "F111": "Al99 1.78, Al95 1.86"}, "gap_eV": {"r²SCAN+rVV10": 6.72, "HSE06-D3(BJ)": 7.78}, "dipole_e_Å": 0.28, "positions_Å": "O73 7.45 11.89 10.23; O74 6.58 9.39 10.23; O79 4.84 11.39 10.23; Al92 4.46 12.93 10.98; Al95 8.96 11.46 10.98; Al96 5.44 8.29 10.98; F111 8.82 12.80 12.26; F116 3.37 12.13 12.26"}, {"state": "AlF(NMe₂)₂", "formula": "AlC₄H₁₂N₂F", "bonded_neighbours_Å": {"Al1": "F2 1.65, N3 1.76, N12 1.76"}, "bader_charges_e": {"Al1": 2.5, "F2": -0.89, "N3": -1.53, "N12": -1.53}, "homo_lumo_gap_eV": {"r²SCAN+rVV10": 4.43, "HSE06-D3(BJ)": 5.03}, "positions_Å": "Al1 8.96 8.54 8.85; F2 7.75 7.78 9.67; N3 8.49 9.85 7.76; C4 9.37 10.85 7.19; C5 7.11 10.04 7.35; H6 9.02 11.86 7.44; H7 9.41 10.78 6.10; H8 10.39 10.75 7.58; H9 6.75 11.03 7.64; H10 6.47 9.29 7.81; H11 7.01 9.95 6.26; N12 10.61 7.98 9.15; C13 10.92 7.12 10.28; C14 11.77 8.26 8.35; H15 10.03 6.89 10.86; H16 11.65 7.59 10.95; H17 11.35 6.16 9.94; H18 12.25 7.33 8.01; H19 12.53 8.83 8.91; H20 11.51 8.83 7.46"}, {"state": "AlF₃", "formula": "AlF₃", "bonded_neighbours_Å": {"Al1": "F4 1.63, F3 1.63, F2 1.63"}, "bader_charges_e": {"Al1": 2.6, "F4": -0.87}}, {"state": "(AlF(NMe₂)₂)₂", "formula": "Al₂C₈H₂₄N₄F₂", "other_starts_relaxed_by_dft_lie_higher_by_eV": [0.06], "bonded_neighbours_Å": {"Al1": "F2 1.67, N3 1.78, N23 1.94, N12 1.94", "Al21": "F22 1.67, N32 1.78, N12 1.95, N23 1.95"}, "bader_charges_e": {"Al1": 2.53, "Al21": 2.53, "F22": -0.89, "N32": -1.5}}, {"state": "Ga(NMe₂)₃", "formula": "GaC₆H₁₈N₃", "bonded_neighbours_Å": {"Ga1": "N11 1.81, N20 1.81, N2 1.81"}, "bader_charges_e": {"Ga1": 1.65, "N20": -1.27}}, {"state": "GaF(NMe₂)₂", "formula": "GaC₄H₁₂N₂F", "bonded_neighbours_Å": {"Ga1": "F2 1.76, N3 1.79, N12 1.79"}, "bader_charges_e": {"Ga1": 1.75, "F2": -0.75, "N12": -1.28}}]}, "run_times": ["r²SCAN+rVV10 relaxation in our DFT code, with the learned potential PET-MAD choosing the steps, 10 runs (122 to 142 atoms): 31 to 176 s each on 16 vCPUs (AMD EPYC, Intel Xeon).", "r²SCAN+rVV10 single point in our DFT code, with a search for lower electronic states, 10 runs (122 to 142 atoms): 44 to 200 s each on 16 vCPUs (AMD EPYC, Intel Xeon).", "search for low forms with the learned potential PET-MAD and D3(BJ), 7 runs (122 to 142 atoms): 1,647 to 4,270 s each on 16 vCPUs (AMD EPYC, Intel Xeon).", "search for low forms with the learned potential PET-MAD and D3(BJ) (126 atoms): 1,660 s on 32 vCPUs (Intel Xeon).", "rev-vdW-DF2 single point in our DFT code, with a search for lower electronic states, 5 runs (122 to 142 atoms): 33 to 85 s each on 16 vCPUs (AMD EPYC, AMD EPYC 9755, Intel Xeon).", "RPBE single point in our DFT code, with a search for lower electronic states, 5 runs (122 to 142 atoms): 27 to 60 s each on 16 vCPUs (AMD EPYC, Intel Xeon).", "HSE06-D3(BJ) single point in our DFT code, with a search for lower electronic states, 3 runs (122 to 126 atoms): 11 to 13 s each on one H200.", "ωB97M-V single point in our DFT code, with a search for lower electronic states, 3 runs (122 to 126 atoms): 25 to 26 s each on one H200.", "HSE06-D3(BJ) single point in our DFT code, with a search for lower electronic states, 2 runs (134 to 142 atoms): 187 to 590 s each on 16 vCPUs (AMD EPYC, AMD EPYC 9755).", "ωB97M-V single point in our DFT code, with a search for lower electronic states, 2 runs (134 to 142 atoms): 1,278 to 1,366 s each on 16 vCPUs (Intel Xeon).", "search for a molecule's low forms with the learned potential OrbMol-v2, 7 runs (2 to 39 atoms): 16 to 147 s each on 8 vCPUs (AMD EPYC, Intel Xeon).", "r²SCAN+rVV10 relaxation of a molecule in our DFT code, with the learned potential OrbMol-v2 choosing the steps, 8 runs (2 to 40 atoms): 12 to 54 s each on 16 vCPUs (AMD EPYC).", "r²SCAN+rVV10 single point of a molecule in our DFT code, with a search for lower electronic states, 3 runs (2 to 10 atoms): 29 to 39 s each on 8 vCPUs (AMD EPYC).", "rev-vdW-DF2 single point of a molecule in our DFT code, with a search for lower electronic states, 4 runs (2 to 20 atoms): 18 to 30 s each on 8 vCPUs (AMD EPYC).", "RPBE single point of a molecule in our DFT code, with a search for lower electronic states, 4 runs (2 to 20 atoms): 9 to 17 s each on 8 vCPUs (AMD EPYC).", "HSE06-D3(BJ) single point of a molecule in our DFT code, with a search for lower electronic states, 3 runs (2 to 10 atoms): 19 to 29 s each on 8 vCPUs (AMD EPYC).", "ωB97M-V single point of a molecule in our DFT code, with a search for lower electronic states, 3 runs (2 to 10 atoms): 63 to 83 s each on 8 vCPUs (AMD EPYC).", "a run of our DFT code that needed more memory (20 atoms): 30 s on 8 vCPUs (AMD EPYC).", "r²SCAN+rVV10 single point of a molecule in our DFT code, with a search for lower electronic states, 5 runs (20 to 40 atoms): 36 to 97 s each on 16 vCPUs (AMD EPYC, Intel Xeon).", "HSE06-D3(BJ) single point of a molecule in our DFT code, with a search for lower electronic states (20 atoms): 99 s on 16 vCPUs (Intel Xeon).", "ωB97M-V single point of a molecule in our DFT code, with a search for lower electronic states, 3 runs (20 to 28 atoms): 17 to 29 s each on one H200.", "rev-vdW-DF2 single point of a molecule in our DFT code, with a search for lower electronic states, 3 runs (20 to 40 atoms): 24 to 41 s each on 16 vCPUs (AMD EPYC).", "RPBE single point of a molecule in our DFT code, with a search for lower electronic states, 3 runs (20 to 40 atoms): 15 to 30 s each on 16 vCPUs (AMD EPYC).", "HSE06-D3(BJ) single point of a molecule in our DFT code, with a search for lower electronic states, 3 runs (20 to 40 atoms): 13 to 17 s each on one H200.", "a run of our DFT code that needed more memory (40 atoms): 242 s on 16 vCPUs (AMD EPYC 9755).", "ωB97M-V single point of a molecule in our DFT code, with a search for lower electronic states (40 atoms): 254 s on 32 vCPUs (Intel Xeon)."]}